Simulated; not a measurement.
{"material": "amorphous Co₆₉Nb₁₇W₁₄", "nominal_atomic_percent": {"Co": 69.0, "Nb": 17.0, "W": 14.0}, "how_its_cells_were_made": "The learned potential PET-OMat-S 1.0 cooled 4 melts of about 100 atoms (starting temperature 2000 to 2300 K) at 16 to 18 K/ps, with its pressure corrected to DFT's, to 45% of their starting temperature, and then to 300 K in a few ps. VASP, in r²SCAN at one k-point, with collinear spin from a ferromagnetic start, then relaxed each glass's atoms and volume at 0 K. So fast a quench leaves more disorder than a real glass has, and the composition may really crystallise or unmix.", "cell": "Number 3 of 4. One cell's values scatter about the glass's.", "atoms_in_the_cell": {"Co": 69, "Nb": 17, "W": 14}, "structure": {"method": "A learned potential's quench, relaxed in r²SCAN by VASP.", "cubic_cell_side_angstrom": 10.842, "positions_angstrom": {"Co": [[0.19, 5.56, 4.54], [5.1, 2.06, 9.44], [7.82, 5.54, 0.97], [4.55, 0.53, 7.58], [8.62, 2.76, 3.91], [2.01, 6.4, 3.04], [8.76, 1.18, 5.92], [5.41, 5.86, 1.16], [8.22, 10.53, 8.02], [1.09, 9.83, 9.12], [9.31, 1.93, 8.32], [3.53, 2.04, 0.6], [4.48, 6.06, 3.45], [6.77, 4.13, 3.01], [4.97, 1.4, 2.65], [8.27, 5.14, 4.85], [0.83, 1.45, 9.06], [5.08, 9.98, 3.9], [8.88, 7.12, 10.48], [1.44, 8.89, 2.15], [0.15, 0.69, 5.1], [9.32, 0.3, 1.23], [10.33, 4.85, 0.39], [10.45, 0.06, 7.36], [3.74, 5.27, 7.59], [8.48, 3.35, 1.11], [9.37, 4.79, 2.81], [2.23, 2.15, 5.52], [0.12, 3.14, 4.57], [9.21, 7.24, 4.02], [7.42, 3.32, 9.41], [5.44, 8.15, 2.35], [5.35, 7.82, 4.85], [2.05, 5.12, 9.13], [7.43, 5.22, 7.24], [1.29, 4.69, 6.75], [9.89, 0.05, 9.74], [4.54, 9.05, 0.08], [3.5, 9.16, 8.56], [9.79, 9.24, 2.8], [6.81, 0.84, 4.35], [7.45, 7.24, 5.73], [7.37, 1.7, 2.16], [0.43, 2.27, 6.88], [10.4, 2.37, 2.16], [3.92, 6.77, 9.94], [9.94, 2.4, 10.5], [0.49, 0.09, 2.91], [6.8, 3.09, 5.38], [3.5, 7.29, 1.5], [7.47, 9.04, 3.94], [3.98, 4.33, 10.2], [10.41, 8.99, 0.3], [8.97, 0.38, 3.6], [6.47, 7.84, 0.03], [5.57, 3.9, 7.99], [3.24, 0.28, 9.86], [4.81, 3.31, 3.86], [8.17, 9.42, 10.36], [4.27, 3.19, 6.25], [0.89, 4.38, 2.47], [5.37, 0.6, 0.37], [3.34, 8.29, 3.71], [1.95, 5.78, 0.53], [2.44, 7.21, 8.05], [3.91, 9.27, 6.17], [0.2, 3.84, 8.73], [9.89, 8.81, 8.54], [8.21, 8.03, 1.7]], "Nb": [[9.26, 3.72, 6.58], [1.08, 0.38, 0.54], [1.49, 3.27, 0.2], [5.89, 3.25, 0.7], [9.96, 6.62, 6.57], [2.93, 2.71, 8.29], [6.8, 10.16, 1.77], [6.21, 5.69, 9.57], [6.74, 1.72, 7.48], [6.46, 9.79, 6.2], [10.68, 6.86, 1.78], [5.5, 5.31, 5.6], [3.51, 10.33, 1.85], [5.87, 10.03, 9.15], [7.74, 7.83, 8.18], [0.31, 6.84, 9.41], [2.19, 2.06, 2.97]], "W": [[8.98, 5.01, 9.2], [4.46, 1.06, 5.25], [7.65, 1.12, 10.29], [2.13, 8.42, 10.71], [2.62, 4.42, 4.6], [1.0, 8.78, 6.82], [7.0, 6.54, 3.22], [2.34, 10.37, 4.54], [0.68, 8.16, 4.38], [2.17, 0.24, 7.21], [2.86, 6.79, 5.65], [9.27, 9.29, 5.71], [5.14, 7.43, 7.49], [3.49, 4.38, 1.94]]}}, "density": {"method": "The volume that VASP's r²SCAN gave after the learned potential's quench.", "known_error": "Against 31 measured amorphous metals it was 3% high on average, and its root-mean-square error in a change was 9%.", "g_per_cm3": 10.7}}